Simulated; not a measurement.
{"fragment": "CH3CHCH2", "formula": "C3H6", "face": "RuAl(100)", "about": "Part of a network of reactions for the thermal atomic layer deposition of RuAl on itself. The slab was cut from the crystal at rev-vdW-DF2's lattice (a = 2.993 Å), and is 8.8 Å thick, with its lowest 57% of atoms held and Al outermost. In rev-vdW-DF2 it had the lowest surface energy of 8 endings of 5 low-index faces that aren't polar, each in its smallest cell, at chemical potentials midway between those of the film's equilibria with its two neighbouring solids. In rev-vdW-DF2's tests of this slab with Cl, CO and an adatom, a finer k-mesh than the energies' moved an energy of adsorption by up to 0.02 eV (0.9%), a wider cell (where the site was the same) by 0.02 eV (0.9%), and more held layers by 0.02 eV (1.2%), where the percentages are of those energies' mean size.", "method": "Plane-wave PAW DFT. rev-vdW-DF2 made the structures and vibrations, from starts that learned potentials proposed, and r²SCAN+rVV10, optB88-vdW and RPBE are single points on those structures. optB88-vdW is close kin to rev-vdW-DF2, so their agreement shows little, and RPBE has no dispersion, so it binds large fragments too weakly. A star marks what is adsorbed. Each fragment is alone in its cell on a clean face, where a film that grows is crowded and rough. Energies are electronic, with no zero-point energy unless they say so. The slab is Al48Ru36, with its lowest 48 atoms held, in a cell of 1.07 nm² by 25 Å, with a dipole correction. Its k-mesh is 2×2 shifted for structures and 3×3 for energies, which are extrapolated from a Gaussian smearing of 0.2 eV. Each energy had a search for lower electronic states. rev-vdW-DF2's also tested for a magnet, and the other methods have spin only where it found one. Free molecules and solids were relaxed in rev-vdW-DF2 too, in cells and meshes of their own, and each method has one cutoff for them and the slab. Atoms count as bonded within 1.22 times the sum of their covalent radii plus 0.1 Å, and hollows of different stacking aren't told apart. Wavenumbers are with the slab held still, so by the reduced mass the stretch of a bond to one of its atoms is too low, by up to about half where that atom is much the lighter.", "search": "The learned potential PET-MAD relaxed 112 starts, which were made by docking it at random sites. It then tried 64 changes to the lowest. Another learned potential relaxed 144 more starts. DFT relaxed 3 of the proposed structures.", "known_errors": ["Against 9 binding energies of H, O and small molecules on Ru, Rh and Ir, derived from measurements, the mean absolute error was 0.33 eV (29% of the mean size) in rev-vdW-DF2, 0.49 (43%) in r²SCAN+rVV10, 0.33 (29%) in optB88-vdW and 0.29 (25%) in RPBE. In rev-vdW-DF2, all of them were too strong. RPBE's error is mostly that of NH₃ and two alkanes, which it binds too weakly or not at all. In rev-vdW-DF2, 7 differences between them of over 0.2 eV (0.61 on average) were 25% off, and 100% had the right sign. So rev-vdW-DF2 missed our pass mark (0.2 eV and 25%, with differences under 50% off and 85% right in sign). Trends between faces are barely tested. No measured case had a halogen, a precursor or a large ligand, or was on Mo or a compound.", "A random 75 early fragments were searched again, about three times as hard and from another seed. In rev-vdW-DF2 that found a state over 0.1 eV lower (3% of a mean formation energy) in 6 of them, by at most 0.8 eV. The larger ones among them had had about 50 to 65 starts on PET-MAD, where later ones have 112."], "adsorption_energy_eV": {"reaction": "CH3CHCH2(g) → CH3CHCH2*", "rev-vdW-DF2": -0.86, "r²SCAN+rVV10": -0.72, "optB88-vdW": -0.96, "RPBE": -0.24, "range": "0.72 eV, 104% of their mean size (0.24 eV without RPBE)", "signs": "agree"}, "formation_energy_eV": {"reaction": "3 CH4(g) → CH3CHCH2* + 3 H2(g)", "rev-vdW-DF2": 1.97, "r²SCAN+rVV10": 2.45, "optB88-vdW": 1.85, "RPBE": 2.79, "range": "0.94 eV, 42% of their mean size (0.60 eV without RPBE)", "signs": "agree"}, "desorption": {"about": "Whole, by detailed balance with an ideal gas, assuming that every collision sticks with no barrier, on 15 sites a nm². It may react sooner. The adsorbate's atoms vibrate harmonically on a rigid slab, with imaginary modes and those under 50 cm⁻¹ raised to that, which understates the entropy of what is loosely bound.", "°C": [200, 300, 400], "rev-vdW-DF2_zero_point_change_on_adsorbing_eV": -0.02, "free_energy_of_adsorption_at_10_Pa_eV": {"rev-vdW-DF2": [0.39, 0.65, 0.91], "r²SCAN+rVV10": [0.54, 0.8, 1.06], "optB88-vdW": [0.3, 0.56, 0.82]}, "log10_rate_constant_per_s": {"rev-vdW-DF2": [8.3, 9.8, 10.9], "r²SCAN+rVV10": [9.8, 11.1, 11.9], "optB88-vdW": [7.3, 9.0, 10.2], "range": [2.5, 2.1, 1.7]}, "unbound_at_this_structure_or_too_weakly_bound_for_a_rate_in": ["RPBE"]}, "in_rev-vdW-DF2": {"bonded": "C to 1 Al (×2)", "bonds_to_the_slab_Å": {"C1–Al(s)": [2.03], "C4–Al(s)": [2.04]}, "own_bonds_Å": {"C1–H2": 1.11, "C1–H3": 1.1, "C1–C4": 1.56, "C4–H5": 1.11, "C4–C6": 1.53, "C6–H7": 1.1, "C6–H8": 1.12, "C6–H9": 1.11}, "bader_charge_e": -1.45, "bader_charges_e": {"C1": -0.65, "H2": -0.04, "H3": -0.04, "C4": -0.57, "H5": -0.04, "C6": 0.02, "H7": -0.03, "H8": -0.09, "H9": -0.01}, "work_function_eV": {"clean": 3.36, "with_it": 3.87}, "largest_move_of_a_slab_atom_Å": 0.29, "wavenumbers_cm-1": "36 84 157 225 251 361 413 516 552 812 870 955 1006 1015 1081 1143 1240 1332 1367 1401 1433 2769 2867 2878 2901 2925 2956", "structure_Å": "C1 0.00 0.00 2.20; H2 0.49 -0.83 2.74; H3 -0.94 0.19 2.74; C4 0.92 1.26 2.20; H5 0.39 2.09 2.71; C6 2.23 1.01 2.94; H7 2.86 1.92 3.00; H8 2.84 0.23 2.42; H9 2.08 0.63 3.97; Al(s) -0.39 -0.55 0.28; Al(s) 1.20 1.85 0.26"}, "run_times": ["a search for a fragment's poses with the learned potential PET-MAD (93 atoms): 511 s on 16 vCPUs (AMD EPYC).", "relaxations with a learned potential, and not DFT (93 atoms): 15 s on one shared H100.", "rev-vdW-DF2 relaxation of a slab, 4 runs (84 to 93 atoms): 28 to 194 s each on 16 vCPUs (AMD EPYC).", "rev-vdW-DF2 single point on a slab, with a search for lower electronic states, 3 runs (84 to 93 atoms): 19 to 355 s each on 16 vCPUs (AMD EPYC).", "r²SCAN+rVV10 single point on a slab, with a search for lower electronic states, 2 runs (84 to 93 atoms): 89 to 163 s each on 16 vCPUs (AMD EPYC).", "optB88-vdW single point on a slab, with a search for lower electronic states, 2 runs (84 to 93 atoms): 41 to 42 s each on 16 vCPUs (AMD EPYC).", "RPBE single point on a slab, with a search for lower electronic states, 2 runs (84 to 93 atoms): 21 to 41 s each on 16 vCPUs (AMD EPYC).", "rev-vdW-DF2 force constants of an adsorbate by finite differences in the DFT code, 2 runs (93 atoms): 320 to 490 s each on 16 vCPUs (AMD EPYC)."]}